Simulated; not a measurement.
{"formula": "Bi3Te4O10Cl5", "space_group": "C2/m", "property": "dielectric response", "method": {"name": "r²SCAN perturbation theory for the field, and r²SCAN+rVV10 finite displacements for the vibrations, at 0 K", "program": "dft", "known_error": "In our tests of r²SCAN on salts of Pb or Bi, without spin–orbit coupling, no electronic permittivity under 10 was compared with a measurement."}, "notes": ["The indices and the reflectance, at normal incidence, hold well below the gap and above the vibrations, and the polarisability is by Clausius and Mossotti's relation. A single permittivity is a mean over directions, and the single index and the reflectance follow from the mean electronic permittivity. The principal indices are listed lowest first, and the birefringence is their spread.", "Tensors have x along a and y in the plane of a and b, and a Born tensor is that of the atom at its site's listed position, with a row for each direction of the field. An element's sites are numbered in the structure's order.", "The listed frequencies are harmonic, at Γ and transverse, with each degenerate set given once, and a negative one is imaginary. Stability away from Γ wasn't calculated.", "The remaining notes are on the crystal's structure and ground state.", "Without spin–orbit coupling, the gap in r²SCAN+rVV10 of a compound of Pb, Bi or Po can be far wider than the real one, as it is in PbTe and Bi₂Te₃.", "With spin–orbit coupling a gap in r²SCAN+rVV10 is usually too narrow, so it needn't be nearer the real one than the gap without."], "caution": "Some of these results are doubtful; see the notes after them.", "structure": {"cell": {"a": 15.31, "b": 4.046, "c": 13.225, "beta": 97.77}, "sites": [["Bi", "2a", 0, 0, 0], ["Bi", "4i", 0.2152, 0, 0.8071], ["Te", "4i", 0.1613, 0, 0.5046], ["Te", "4i", 0.4753, 0, 0.2307], ["Cl", "2d", 0, 0.5, 0.5], ["Cl", "4i", 0.1569, 0, 0.2748], ["Cl", "4i", 0.176, 0, 0.0248], ["O", "4i", 0.0569, 0, 0.8021], ["O", "4i", 0.1644, 0, 0.6435], ["O", "4i", 0.2922, 0, 0.5001], ["O", "4i", 0.3492, 0, 0.1994], ["O", "4i", 0.49, 0, 0.8996]], "relaxed_in": "r²SCAN+rVV10", "starting_structure": "a measured one from the Crystallography Open Database"}, "values": {"static_permittivity": null, "electronic_permittivity": 5.08, "ionic_permittivity": null, "refractive_index": 2.25, "principal_refractive_indices": [2.121, 2.299, 2.336], "birefringence": 0.215, "reflectance_below_the_gap": 0.149, "electronic_polarisability_Å3_per_formula_unit": 55.8, "static_permittivity_tensor": null, "electronic_permittivity_tensor": [[4.99, 0, -0.38], [0, 5.46, 0], [-0.38, 0, 4.8]], "born_charges_e": [{"site": "Bi1", "mean": 5.05, "tensor": [[5.61, 0, -0.73], [0, 5.54, 0], [-0.15, 0, 4.01]]}, {"site": "Bi2", "mean": 5.1, "tensor": [[4.44, 0, -0.46], [0, 5.57, 0], [-0.39, 0, 5.3]]}, {"site": "Te1", "mean": 5.34, "tensor": [[4.67, 0, -0.56], [0, 6.44, 0], [-0.79, 0, 4.91]]}, {"site": "Te2", "mean": 4.6, "tensor": [[4.18, 0, -0.18], [0, 6.44, 0], [-0.53, 0, 3.18]]}, {"site": "Cl1", "mean": -1.91, "tensor": [[-2.62, 0, 0.02], [0, -1.87, 0], [0.05, 0, -1.24]]}, {"site": "Cl2", "mean": -1.82, "tensor": [[-1.85, 0, 0.54], [0, -1.59, 0], [0.37, 0, -2.01]]}, {"site": "Cl3", "mean": -1.8, "tensor": [[-2.75, 0, -0.22], [0, -0.79, 0], [-0.06, 0, -1.87]]}, {"site": "O1", "mean": -2.93, "tensor": [[-2.24, 0, 0.08], [0, -5.14, 0], [0.41, 0, -1.39]]}, {"site": "O2", "mean": -2.37, "tensor": [[-1.01, 0, 0.67], [0, -1.08, 0], [-0.35, 0, -5.02]]}, {"site": "O3", "mean": -2.82, "tensor": [[-2.75, 0, -0.13], [0, -4.87, 0], [0.58, 0, -0.85]]}, {"site": "O4", "mean": -2.53, "tensor": [[-3.02, 0, -0.57], [0, -3.81, 0], [0.38, 0, -0.76]]}, {"site": "O5", "mean": -2.35, "tensor": [[-1.17, 0, 1.2], [0, -3.01, 0], [0.42, 0, -2.87]]}], "infrared_active_frequencies_cm-1": [-53, -14, 32, 34, 41, 48, 70, 74, 77, 90, 93, 101, 107, 119, 135, 148, 167, 168, 179, 191, 206, 224, 227, 248, 319, 337, 382, 397, 542, 607, 655, 719, 819], "permittivity_that_each_adds": null, "other_optical_frequencies_cm-1": [14, 38, 50, 69, 73, 78, 101, 121, 130, 135, 155, 159, 180, 194, 208, 210, 233, 244, 248, 274, 291, 350, 400, 445, 581, 608, 628, 680, 775, 828], "highest_polar_longitudinal_frequency_cm-1": 867}, "ground_state": {"method": "r²SCAN+rVV10", "program": "dft", "energy_above_hull_meV_per_atom": 10, "magnetic_order": "none"}, "notes_on_the_results": {"notes": ["Light that passes straight through the layers has indices of 2.284 and 2.336, which differ by 0.052.", "The static permittivity is too unsure to count as a result. A vibration at Γ is imaginary, at 53i cm⁻¹, so in r²SCAN+rVV10 the crystal would distort, unless zero-point motion or heat holds it. The ions' response holds only at a minimum. Moving the atoms along the vibration at 53i cm⁻¹ would lower the space group to C2. From the electrons and the real vibrations alone, the static permittivity would be 62.3 along b, and from 16.6 to 33.6 in the plane of a and c, with a mean of 37.5. That leaves out a polar vibration that came out imaginary or at zero, so a real crystal's value may be far higher for a field along that vibration's dipole.", "The lowest optical vibration's kinetic energy is 58% Cl, 25% O and 17% Te, and the highest one's 93% O.", "By site, the lowest vibration's kinetic energy is 58% Cl1, 23% O3 and 17% Te1.", "The structure's symmetry forbids piezoelectricity."]}, "run_times": {"this_property": ["r²SCAN+rVV10 finite-difference Γ-point phonons with their ground state (22 atoms, 24 k-points): 3.4 min on 16 vCPUs (Intel Xeon).", "r²SCAN DFPT permittivity and Born charges with their ground state (22 atoms, 24 k-points, further k-points of its own for the field's response): 44 s on 16 vCPUs (AMD EPYC).", "Together these used 66 vCPU-minutes."]}}